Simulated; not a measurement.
{"formula": "BaAuVTe3", "space_group": "P2_1/m", "property": "Mössbauer parameters", "of": {"nucleus": "197Au"}, "method": {"name": "r²SCAN+rVV10", "program": "dft", "known_error": "Those of linear gold(I) were 11 to 38% too small, and those of square-planar gold(III) up to 1.9 mm/s off, most of all where the measured one is near zero. These runs use the DFT code's usual PAW data, as the ground state did."}, "notes": ["The hyperfine field rests on the calculated magnetic order, leaves out its orbital and dipolar parts, which can be as large, and isn't given as a value. It has hardly been tested at this nucleus, and may be several times off.", "Spin–orbit coupling is left out, which can move the gradients at and beside Au and Te. In our tests it moved some heavy elements' by next to nothing, and Bi's in Bi₂Se₃ by over half.", "The gradients are those of the magnetic state, whose order, uneven filling of the orbitals or slight distortion can give a site a gradient or an asymmetry that the structure's symmetry forbids.", "The remaining notes are on the crystal's structure and ground state.", "r²SCAN+rVV10 can give a metal moments that are too large, or that the real one lacks, and can choose the wrong order."], "caution": "The crystal's structure or ground state is in some doubt; see the notes after the results.", "structure": {"cell": {"a": 8.595, "b": 4.345, "c": 9.796, "beta": 104.35}, "sites": [["Ba", "2e", 0.2035, 0.25, 0.2429], ["Au", "2e", 0.0938, 0.25, 0.5547], ["V", "2e", 0.6782, 0.25, 0.1449], ["Te", "2e", 0.114, 0.25, 0.865], ["Te", "2e", 0.538, 0.25, 0.8581], ["Te", "2e", 0.719, 0.25, 0.4424]], "relaxed_in": "r²SCAN+rVV10", "starting_structure": "a calculated one from the Open Quantum Materials Database"}, "values": {"sites": {"Au": {"isomer_shift_mm_per_s": null, "quadrupole_splitting_mm_per_s": -1.7, "Vzz_1e21_V_per_m2": -15.8, "asymmetry": 0.31, "Vzz_axis": "along b", "contact_hyperfine_field_T": null}}}, "ground_state": {"method": "r²SCAN+rVV10", "program": "dft", "energy_above_hull_meV_per_atom": 93, "magnetic_order": "ferromagnetic", "kind_of_order_is_decided_in_this_method": false}, "notes_on_the_results": {"notes": ["The parameters are for atoms at rest. Velocities are for the γ ray of 77.3 keV. The splitting has the sign of eQVzz, for the ground level's tabulated quadrupole moment Q of +547 mb (Stone, IAEA, INDC(NDS)-0833, 2021).", "At Au the isomer shift comes out as +0.45 mm/s.", "At Au the calculation gives a contact hyperfine field of +28.7 T, counted as positive along the crystal's net spin moment.", "By Löwdin's projections in the DFT code, Au's d orbitals hold 9.70 electrons, and dxy + dx²−y² − (dxz + dyz)/2 − dz² is +0.06, with z along the axis of Vzz. These counts move charge from anions to cations, so they compare only between sites with like neighbours, and to about 0.03 electron. A positive imbalance makes Vzz more positive, but uneven p orbitals, which aren't counted, often outweigh it.", "The isomer shift is against a source in Pt, from the density at the nucleus by a straight line that is fitted to the measured shifts of 12 sites. It misses those by nearly a fifth of their range, so the shift isn't given as a value.", "The remaining notes are on the crystal's structure and ground state.", "The crystal's relaxation moved far from the starting structure.", "The magnetic order is undecided, since the lowest states are too close to rank with confidence."]}, "run_times": {"this_property": ["r²SCAN+rVV10 single point with electric field gradients (12 atoms, 540 k-points, spin-polarised): 1.8 min on 16 vCPUs (Intel Xeon).", "r²SCAN+rVV10 single point with electric field gradients on a coarser k-mesh as a check (12 atoms, 240 k-points, spin-polarised): 69 s on 16 vCPUs (Intel Xeon).", "r²SCAN+rVV10 single point (12 atoms, 280 k-points, spin-polarised): 1.7 min on 16 vCPUs (AMD EPYC).", "Together these used 74 vCPU-minutes."]}}